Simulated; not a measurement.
{"formula": "Cu2HgSiTe2S2", "space_group": "C2", "property": "lattice thermal conductivity", "of": {"temperature_K": 300}, "method": {"name": "the phonons' Boltzmann equation with three-phonon, four-phonon and isotope scattering, and wave-like tunnelling between branches, on forces from r²SCAN", "program": "The DFT code, phono3py 4.13 and FourPhonon 1.3, with our own scripts for the force constants", "known_error": "In our test of r²SCAN near 300 K on 44 crystals that are bonded in three dimensions, it lay typically 13% above single crystals' measured values and 50% above polycrystals', and one in ten was off by a factor of 2."}, "notes": ["Te and S are ordered here on sites with like surroundings, over which a real sample may mix them at random. The conductivity is the ordered model's. Scattering by disorder is left out, so the disordered alloy's may be several times lower, above all where it mixes unlike masses.", "The conductivity is a mean over directions, for the perfect lattice as it is at 0 K, whether or not that survives to this temperature.", "The force constants were fitted to the forces in 178 randomly displaced supercells, with Born charges found by perturbation theory with r²SCAN.", "The strongest bonds set the cubic forces' share, which says little of a loosely held atom.", "The carriers' medians are weighted by the heat that each mode carries, and that of the free path needn't be the product of the other two. These medians follow whichever modes still carry the heat, so more scattering can raise them.", "Branches are counted from the lowest at each wavevector.", "The phonons' mesh has 1,210 wavevectors, and a listed mode's share of the heat is that of all its equivalent wavevectors together. The modes nearest Γ also stand for the longer waves that the mesh misses, so their shares, and those of the lowest frequencies, depend on the mesh. The four-phonon rates are sampled at random, so the lifetime and share of a mode that is scattered mostly that way can be far off.", "Tunnelling between branches is in the conductivity, and is left out of the shares of the heat and of the medians.", "Wavevectors q are in the reciprocal axes of the conventional cell.", "The values leave out spin–orbit coupling.", "The remaining notes are on the crystal's structure and ground state.", "r²SCAN puts Cu's and Ag's filled d levels too high, so such a compound's gap is typically 0.6 to 1.1 eV too narrow, and can close."], "structure": {"cell": {"a": 12.314, "b": 5.816, "c": 5.8, "beta": 116.01}, "sites": [["Cu", "4c", 0.2499, 0, 0.3033], ["Hg", "2a", 0, 0.5007, 0], ["Si", "2b", 0, 0.0482, 0.5], ["Te", "4c", 0.1412, 0.7927, 0.861], ["S", "4c", 0.1261, 0.2376, 0.4032]], "relaxed_in": "r²SCAN", "starting_structure": "a calculated one from the Open Quantum Materials Database"}, "values": {"conductivity_W_per_m_K": 1.3, "conductivity_by_axis_W_per_m_K": {"a": 1.1, "b": 1.4, "c": 1.4}, "principal_conductivities_W_per_m_K": [1.0, 1.4, 1.4], "isotopically_pure_conductivity_W_per_m_K": 1.3, "conductivity_in_100_nm_grains_W_per_m_K": 0.78, "conductivity_by_axis_within_one_100_nm_grain_W_per_m_K": {"a": 0.69, "b": 0.86, "c": 0.84}, "frequency_below_which_heat_is_carried_in_100_nm_grains_cm-1": {"50%": 32, "90%": 84}, "percent_of_heat_by_the_lowest_three_branches_in_100_nm_grains": 60, "lattice_thermal_diffusivity_mm2_per_s": 0.76, "isochoric_heat_capacity_MJ_per_m3_K": 1.65, "heat_carriers": {"median_free_path_nm": 53, "median_speed_km_per_s": 1.7, "median_lifetime_ps": 25, "percent_of_heat_capacity_that_carries_half_the_heat": 0.28}, "frequency_below_which_heat_is_carried_cm-1": {"50%": 22, "90%": 65}, "percent_of_heat_by_frequency_cm-1": {"0 to 10": 3, "10 to 20": 39, "20 to 30": 24, "30 to 40": 9, "40 to 50": 5, "50 to 60": 9, "60 to 70": 3, "70 to 80": 2, "80 to 90": 2, "90 to 100": 1, "over 100": 4}, "percent_of_heat_by_branch": {"1": 29, "2": 34, "3": 12, "4": 8, "5": 7, "6": 2, "7 to 24": 9}, "modes_that_carry_the_most_heat": [{"branch": 1, "at": "q = (0, 0, 1/11)", "equivalent_wavevectors": 2, "frequency_cm-1": 11, "speed_km_per_s": 2.2, "lifetime_ps": 210, "percent_of_heat": 5.7}, {"branch": 2, "at": "q = (0, 1/11, 0)", "equivalent_wavevectors": 2, "frequency_cm-1": 13, "speed_km_per_s": 2.3, "lifetime_ps": 170, "percent_of_heat": 4.8}, {"branch": 2, "at": "q = (0, 1/11, 1/11)", "equivalent_wavevectors": 4, "frequency_cm-1": 17, "speed_km_per_s": 2.4, "lifetime_ps": 80, "percent_of_heat": 4.3}, {"branch": 3, "at": "q = (1/5, 0, 0)", "equivalent_wavevectors": 2, "frequency_cm-1": 22, "speed_km_per_s": 3.3, "lifetime_ps": 56, "percent_of_heat": 3.5}, {"branch": 2, "at": "q = (1/5, 1/11, −1/11)", "equivalent_wavevectors": 4, "frequency_cm-1": 16, "speed_km_per_s": 2.1, "lifetime_ps": 66, "percent_of_heat": 2.8}, {"branch": 2, "at": "q = (0, 0, 1/11)", "equivalent_wavevectors": 2, "frequency_cm-1": 14, "speed_km_per_s": 2.3, "lifetime_ps": 91, "percent_of_heat": 2.7}, {"branch": 1, "at": "q = (1/5, 0, −1/11)", "equivalent_wavevectors": 2, "frequency_cm-1": 9, "speed_km_per_s": 1.7, "lifetime_ps": 160, "percent_of_heat": 2.6}, {"branch": 1, "at": "q = (1/5, 1/11, −1/11)", "equivalent_wavevectors": 4, "frequency_cm-1": 15, "speed_km_per_s": 1.7, "lifetime_ps": 77, "percent_of_heat": 2.2}], "heat_capacity_weighted_anharmonic_linewidth_percent_of_frequency": 3.4, "cubic_forces_at_classical_thermal_displacements_percent_of_harmonic": 23, "four_phonon_percent_of_heat_carrying_phonons_scattering": 27, "tunnelling_percent_of_conductivity": 6}, "ground_state": {"method": "r²SCAN", "program": "dft", "energy_above_hull_meV_per_atom": 76, "magnetic_order": "none"}, "notes_on_the_results": {"notes": ["The direction of the lowest principal value lies 5° from the normal to b and c.", "The conductivity would be 50% higher without four-phonon scattering, and unchanged in the relaxation-time approximation.", "Our own correction for the longest sound waves, which phono3py's mesh samples poorly, gives 18% of the conductivity.", "The grains' walls are taken to scatter every phonon. The conductivity in grains includes 0.07 W/(m K) of tunnelling, which was calculated again with the walls' scattering added to the modes' widths. The values by axis within one grain include tunnelling.", "Tunnelling isn't calculated again for the mean values without four-phonon scattering and with one isotope of each element, but is held at 0.07 W/(m K).", "By the fitted force constants, the lowest optical mode at Γ is 37 cm⁻¹, with 58% of its kinetic energy on Hg, 22% on Te and 16% on Cu; and the lowest mode of the waves that double the cell, at the zone-boundary point q = (1, 0, 0), is 30 cm⁻¹, with 83% of its kinetic energy on Hg. Under 40 cm⁻¹ the fit can be off by tens of cm⁻¹, and can hide a weak instability. A mode can be low because its atoms are heavy, so these shares needn't show which atom is held most loosely.", "A separate calculation of its harmonic spectrum, by frozen waves, found no imaginary mode at its own wavevectors."]}, "run_times": {"this_property": ["Drawing of randomly displaced supercells: 1 s on 4 vCPUs (AMD EPYC).", "r²SCAN single point, 182 runs: from 11 s (24 atoms, 32 k-points) to 76 s (40 atoms, 60 k-points) on 16 vCPUs, summing to 66 min.", "r²SCAN DFPT permittivity and Born charges with their ground state (8 atoms, 216 k-points, further k-points of its own for the field's response): 97 s on 16 vCPUs (AMD EPYC).", "phono3py and FourPhonon, phonon Boltzmann transport with three-phonon scattering and randomly sampled four-phonon processes, after a fit of force constants to given forces (8 atoms, 1,210 three-phonon q-points): 5.2 min on 16 vCPUs (AMD EPYC).", "Together these used 19 vCPU-hours."]}}